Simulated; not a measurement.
{"formula": "Cs2HgCd2Se4", "space_group": "C2/m", "property": "orbital make-up of the electronic states", "method": {"name": "r²SCAN+rVV10, with Löwdin's projections of the states", "program": "our DFT code", "known_error": "In our tests on 61 crystals, our DFT code and VASP agreed within 0.05 eV on a centre and 1 point on a share nine times in ten, but another choice of orbitals often changes a share by 10 to 60% of itself, and typically moves a centre by 0.1 eV, or by 0.3 for an early metal's d and 0.7 for a metal's p."}, "notes": ["Our DFT code projects the states on free atoms' orbitals, made orthogonal by Löwdin's method, and our own script averages over energy, so counts and shares are approximate.", "A shell's centre is the mean energy of the middle 80% of its filled states, over all its element's atoms, and its marks are the means around their 10% and 90% points. Its count includes its share of the bonds, so a formally empty shell has one too.", "In our tests against measurement (in arXiv:1505.05245 and arXiv:2007.11150), r²SCAN put the d states of Zn and Cd 1.6 to 3.2 eV too high.", "Energies are from the valence-band top, and states are counted down to −17 eV. A shell may have gaps between its marks, so its centre is a mean and needn't be a level. Weight in a distant band can pull a mark far out, and the centre too.", "The shares of the highest filled and the lowest empty state are means over any states that are degenerate with them. Those within 0.3 eV can differ, since a flatter band nearby can outweigh that state.", "The empty d shell of Cs isn't projected on, so the other atoms' shares take in part of that weight.", "These states are calculated without spin–orbit coupling, which would split Cs 5p, Hg 5d and Se 4p.", "The remaining notes are on the crystal's structure and ground state.", "Without spin–orbit coupling, a narrow gap in r²SCAN+rVV10 of a compound of Sb, Te, Hg or Tl can be too wide as well as too narrow."], "caution": "Some of these results are doubtful; see the notes after them.", "values": {"filled_shells": {"Cs 5p": {"electrons_per_atom": 6.0, "centre_eV": -8.58, "lower_mark_eV": -8.9, "upper_mark_eV": -8.2}, "Hg 5d": {"electrons_per_atom": 10.0, "centre_eV": -6.56, "lower_mark_eV": -6.8, "upper_mark_eV": -6.2}, "Cd 4d": {"electrons_per_atom": 10.0, "centre_eV": -8.23, "lower_mark_eV": -8.5, "upper_mark_eV": -8.0}, "Se 4p": {"electrons_per_atom": 5.1, "centre_eV": -2.01, "lower_mark_eV": -4.7, "upper_mark_eV": -0.7}}, "shares_within_0.3_eV_of_the_valence_band_top_percent": {"Se 4p": 89, "Hg 5d": 7, "Cd 4d": 1, "the rest": 3}, "shares_within_0.3_eV_of_the_conduction_band_bottom_percent": {"Se 4p": 33, "Hg 5d": 2, "the rest": 66}, "shares_of_the_highest_filled_state_percent": {"Se 4p": 90, "Hg 5d": 7, "Cd 4d": 1, "the rest": 2}, "shares_of_the_lowest_empty_state_percent": {"Se 4p": 26, "Hg 5d": 2, "the rest": 73}}, "structure": {"cell": {"a": 17.39, "b": 4.199, "c": 8.07, "beta": 107.07}, "sites": [["Cs", "4i", 0.1229, 0, 0.5318], ["Hg", "2a", 0, 0, 0], ["Cd", "4i", 0.3299, 0, 0.0088], ["Se", "4i", 0.2193, 0, 0.1963], ["Se", "4i", 0.4785, 0, 0.2136]], "relaxed_in": "r²SCAN+rVV10", "starting_structure": "a calculated one from the Alexandria database"}, "ground_state": {"method": "r²SCAN+rVV10", "program": "our DFT code", "energy_above_hull_meV_per_atom": 45, "magnetic_order": "none"}, "notes_on_the_results": {"notes": ["The highest energy at which Cs 5p holds most of the states is −8.49 eV, with no empty range between that and the next filled states.", "The rest of the states lies in shells that aren't named, such as most elements' outer s, or in no orbital, as between the atoms. At the conduction-band bottom it is so large that the named shells are a poor description. Most metals' empty p shells aren't projected on, so their neighbours' counts and shares take in part of that weight."]}, "run_times": {"this_property": ["Our DFT code, r²SCAN+rVV10 single point with density of states (9 atoms, 144 k-points, 1,372-point k-mesh for the density of states): 93 s on 16 vCPUs (Intel Xeon)."]}}